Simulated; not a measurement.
{"material": "amorphous Y₀.₉Zn₀.₁O₁.₄₅ on GaN", "family": "amorphous insulators on GaN and silicon carbide", "design": {"channel": "GaN", "host": "Y", "guest": "Zn", "share": 0.1, "nitrogen": 0}, "what": "one periodic stack of amorphous Y₀.₉Zn₀.₁O₁.₄₅ and GaN(0001), with two interfaces", "formula": "Ga120Y38Zn4H18N120O70", "method": "Quenched from the melt with the learned potential PET-MAD, and partly relaxed in r²SCAN with the channel's inner planes held. The barriers use this stack's line-up, HSE06 edges for the channel, and dielectric-dependent PBE0 edges for the vibrating glass. The channel is two mirrored halves, whose backs are capped with hydrogen and face each other across a gap.", "check_against_measurements": {"summary": "Barriers for holes were compared with 18 photoemission values from three groups, mostly of simple oxides on GaN. A change of insulator within one group's values was 0.63 eV off, against 1.03 eV for predicting no change, but among the metal oxides alone it was hardly better than predicting no change. Barriers for electrons failed the same check (1.6 eV off, no better than no change), and oxynitrides, the interface's own dipole and the other properties are unchecked.", "properties": {"barrier for holes": {"bar": "missed, with an error in a change of 0.63 eV, where 0.5 was allowed and predicting no change gives 1.03", "least_change_taken_as_resolved": "0.65 eV"}}, "failed": {"barrier for electrons": "an error in a change of 1.63 eV, against a bar of 0.50 and 1.60 for predicting no change"}}, "known_limit": "Against 12 measured cases on GaN and SiC, ten of this method's conduction edges were within about 0.8 eV, as often high as low. MgO's was about 3 eV too low, and that of an oxide of Al and Ti 1.5 eV too high. So a change in the barrier for electrons between insulators was no better than predicting none.", "caveats": ["By our own rule, a cell is partly crystallised if its cations' strongest Bragg peak is over half a perfect crystal's. Glassy ones have 0.15 to 0.4 of it, and some lie between.", "The hybrid's gaps of these glasses can miss those of real films by about 2 eV either way. Silica's is 9.9 eV against a measured 8.9 (Afanas'ev and Stesmans, 2000), and MgO's barriers on GaN are 2.3 eV for holes and 0.1 for electrons, against a measured 1.2 and 2.8 (Supardan and colleagues, 2019)."], "quench_ps": 13.8, "partly_crystallised": false, "strongest_bragg_peak_of_the_cations": 0.352, "barriers_ev": {"electrons": 1.498, "holes": 0.767}, "r2scan_gap_at_one_k_point_ev": 1.965, "largest_force_left_ev_angstrom": 0.241, "structure_from_learned_potential": {"lattice_angstrom": [[9.567, 5.524, 0.0], [-9.567, 5.524, 0.0], [0.0, 0.0, 47.56]], "sites_fractional": [["Ga", 0.0007, 0.5042, 0.5899], ["Ga", 0.1703, 0.839, 0.5925], ["Ga", 0.9999, 0.9983, 0.5921], ["Ga", 0.1658, 0.3317, 0.5826], ["Ga", 0.3338, 0.6671, 0.5892], ["Ga", 0.3358, 0.1661, 0.592], ["Ga", 0.5046, 0.5007, 0.5828], ["Ga", 0.6674, 0.8344, 0.5881], ["Ga", 0.5032, 0.9931, 0.5913], ["Ga", 0.6679, 0.3311, 0.5933], ["Ga", 0.8393, 0.6683, 0.5927], ["Ga", 0.834, 0.1692, 0.5898], ["N", 0.168, 0.6705, 0.5767], ["N", 0.3378, 0.0021, 0.5772], ["N", 0.1684, 0.1652, 0.5772], ["N", 0.3353, 0.4982, 0.5755], ["N", 0.4993, 0.829, 0.575], ["N", 0.5021, 0.3321, 0.5773], ["N", 0.6712, 0.6669, 0.5762], ["N", 0.8374, 0.0032, 0.5765], ["N", 0.6666, 0.1666, 0.5769], ["N", 0.8302, 0.4977, 0.5773], ["N", 0.0026, 0.8357, 0.5773], ["N", 0.0021, 0.337, 0.5758], ["Ga", 0.1664, 0.668, 0.5358], ["Ga", 0.3339, 0.9992, 0.5363], ["Ga", 0.1668, 0.1638, 0.5351], ["Ga", 0.3338, 0.5016, 0.5335], ["Ga", 0.5, 0.8339, 0.5349], ["Ga", 0.5007, 0.3305, 0.5353], ["Ga", 0.67, 0.6687, 0.5347], ["Ga", 0.8348, 0.0011, 0.5356], ["Ga", 0.6659, 0.1665, 0.5361], ["Ga", 0.8319, 0.4995, 0.5363], ["Ga", 0.0007, 0.8334, 0.5363], ["Ga", 0.998, 0.3338, 0.5344], ["N", 0.0, 0.5, 0.5219], ["N", 0.1667, 0.8333, 0.5219], ["N", 0.0, 0.0, 0.5219], ["N", 0.1667, 0.3333, 0.5219], ["N", 0.3333, 0.6667, 0.5219], ["N", 0.3333, 0.1667, 0.5219], ["N", 0.5, 0.5, 0.5219], ["N", 0.6667, 0.8333, 0.5219], ["N", 0.5, 0.0, 0.5219], ["N", 0.6667, 0.3333, 0.5219], ["N", 0.8333, 0.6667, 0.5219], ["N", 0.8333, 0.1667, 0.5219], ["Ga", 0.0, 0.5, 0.4807], ["Ga", 0.1667, 0.8333, 0.4807], ["Ga", 0.0, 0.0, 0.4807], ["Ga", 0.1667, 0.3333, 0.4807], ["Ga", 0.3333, 0.6667, 0.4807], ["Ga", 0.3333, 0.1667, 0.4807], ["Ga", 0.5, 0.5, 0.4807], ["Ga", 0.6667, 0.8333, 0.4807], ["Ga", 0.5, 0.0, 0.4807], ["Ga", 0.6667, 0.3333, 0.4807], ["Ga", 0.8333, 0.6667, 0.4807], ["Ga", 0.8333, 0.1667, 0.4807], ["N", 0.1667, 0.6667, 0.4673], ["N", 0.3333, 1.0, 0.4673], ["N", 0.1667, 0.1667, 0.4673], ["N", 0.3333, 0.5, 0.4673], ["N", 0.5, 0.8333, 0.4673], ["N", 0.5, 0.3333, 0.4673], ["N", 0.6667, 0.6667, 0.4673], ["N", 0.8333, 1.0, 0.4673], ["N", 0.6667, 0.1667, 0.4673], ["N", 0.8333, 0.5, 0.4673], ["N", 0.0, 0.8333, 0.4673], ["N", 1.0, 0.3333, 0.4673], ["Ga", 0.1667, 0.6667, 0.4261], ["Ga", 0.3333, 1.0, 0.4261], ["Ga", 0.1667, 0.1667, 0.4261], ["Ga", 0.3333, 0.5, 0.4261], ["Ga", 0.5, 0.8333, 0.4261], ["Ga", 0.5, 0.3333, 0.4261], ["Ga", 0.6667, 0.6667, 0.4261], ["Ga", 0.8333, 1.0, 0.4261], ["Ga", 0.6667, 0.1667, 0.4261], ["Ga", 0.8333, 0.5, 0.4261], ["Ga", 0.0, 0.8333, 0.4261], ["Ga", 1.0, 0.3333, 0.4261], ["N", 0.0, 0.5, 0.4127], ["N", 0.1667, 0.8333, 0.4127], ["N", 0.0, 0.0, 0.4127], ["N", 0.1667, 0.3333, 0.4127], ["N", 0.3333, 0.6667, 0.4127], ["N", 0.3333, 0.1667, 0.4127], ["N", 0.5, 0.5, 0.4127], ["N", 0.6667, 0.8333, 0.4127], ["N", 0.5, 0.0, 0.4127], ["N", 0.6667, 0.3333, 0.4127], ["N", 0.8333, 0.6667, 0.4127], ["N", 0.8333, 0.1667, 0.4127], ["Ga", 0.0, 0.5, 0.3715], ["Ga", 0.1667, 0.8333, 0.3715], ["Ga", 0.0, 0.0, 0.3715], ["Ga", 0.1667, 0.3333, 0.3715], ["Ga", 0.3333, 0.6667, 0.3715], ["Ga", 0.3333, 0.1667, 0.3715], ["Ga", 0.5, 0.5, 0.3715], ["Ga", 0.6667, 0.8333, 0.3715], ["Ga", 0.5, 0.0, 0.3715], ["Ga", 0.6667, 0.3333, 0.3715], ["Ga", 0.8333, 0.6667, 0.3715], ["Ga", 0.8333, 0.1667, 0.3715], ["N", 0.1667, 0.6667, 0.358], ["N", 0.3333, 1.0, 0.358], ["N", 0.1667, 0.1667, 0.358], ["N", 0.3333, 0.5, 0.358], ["N", 0.5, 0.8333, 0.358], ["N", 0.5, 0.3333, 0.358], ["N", 0.6667, 0.6667, 0.358], ["N", 0.8333, 1.0, 0.358], ["N", 0.6667, 0.1667, 0.358], ["N", 0.8333, 0.5, 0.358], ["N", 0.0, 0.8333, 0.358], ["N", 1.0, 0.3333, 0.358], ["H", 0.3333, 1.0, 0.3366], ["H", 0.1667, 0.1667, 0.3366], ["H", 0.3333, 0.5, 0.3366], ["H", 0.5, 0.8333, 0.3366], ["H", 0.6667, 0.6667, 0.3366], ["H", 0.6667, 0.1667, 0.3366], ["H", 0.8333, 0.5, 0.3366], ["H", 0.0, 0.8333, 0.3366], ["H", 1.0, 0.3333, 0.3366], ["Ga", 0.0014, 0.5033, 0.0023], ["Ga", 0.1704, 0.8396, 0.9964], ["Ga", 0.0024, 0.9978, 0.9982], ["Ga", 0.1731, 0.3392, 0.9999], ["Ga", 0.3326, 0.6671, 0.0008], ["Ga", 0.3309, 0.1684, 0.9979], ["Ga", 0.5031, 0.4996, 0.9994], ["Ga", 0.6671, 0.831, 0.0075], ["Ga", 0.5041, 0.0052, 0.0015], ["Ga", 0.6687, 0.3399, 0.9989], ["Ga", 0.8416, 0.669, 0.9952], ["Ga", 0.836, 0.1687, 0.0092], ["N", 0.1694, 0.6729, 0.0134], ["N", 0.335, 0.0024, 0.0127], ["N", 0.1656, 0.1675, 0.0132], ["N", 0.3392, 0.505, 0.0141], ["N", 0.5018, 0.8353, 0.0141], ["N", 0.4999, 0.3319, 0.0131], ["N", 0.6738, 0.6678, 0.013], ["N", 0.8346, 0.9997, 0.0141], ["N", 0.6706, 0.1732, 0.0145], ["N", 0.8329, 0.5025, 0.0136], ["N", 0.0031, 0.8332, 0.0122], ["N", 0.0039, 0.3347, 0.0148], ["Ga", 0.1673, 0.669, 0.0543], ["Ga", 0.3315, 0.9999, 0.0538], ["Ga", 0.1671, 0.1667, 0.0539], ["Ga", 0.3346, 0.5007, 0.0546], ["Ga", 0.4983, 0.8331, 0.0556], ["Ga", 0.4994, 0.3324, 0.054], ["Ga", 0.6682, 0.6639, 0.0547], ["Ga", 0.8354, 0.9993, 0.0564], ["Ga", 0.6651, 0.1683, 0.0558], ["Ga", 0.8325, 0.5007, 0.0542], ["Ga", 0.0004, 0.832, 0.0533], ["Ga", 0.0034, 0.3362, 0.056], ["N", 0.0, 0.5, 0.0681], ["N", 0.1667, 0.8333, 0.0681], ["N", 0.0, 0.0, 0.0681], ["N", 0.1667, 0.3333, 0.0681], ["N", 0.3333, 0.6667, 0.0681], ["N", 0.3333, 0.1667, 0.0681], ["N", 0.5, 0.5, 0.0681], ["N", 0.6667, 0.8333, 0.0681], ["N", 0.5, 0.0, 0.0681], ["N", 0.6667, 0.3333, 0.0681], ["N", 0.8333, 0.6667, 0.0681], ["N", 0.8333, 0.1667, 0.0681], ["Ga", 0.0, 0.5, 0.1092], ["Ga", 0.1667, 0.8333, 0.1092], ["Ga", 0.0, 0.0, 0.1092], ["Ga", 0.1667, 0.3333, 0.1092], ["Ga", 0.3333, 0.6667, 0.1092], ["Ga", 0.3333, 0.1667, 0.1092], ["Ga", 0.5, 0.5, 0.1092], ["Ga", 0.6667, 0.8333, 0.1092], ["Ga", 0.5, 0.0, 0.1092], ["Ga", 0.6667, 0.3333, 0.1092], ["Ga", 0.8333, 0.6667, 0.1092], ["Ga", 0.8333, 0.1667, 0.1092], ["N", 0.1667, 0.6667, 0.1227], ["N", 0.3333, 1.0, 0.1227], ["N", 0.1667, 0.1667, 0.1227], ["N", 0.3333, 0.5, 0.1227], ["N", 0.5, 0.8333, 0.1227], ["N", 0.5, 0.3333, 0.1227], ["N", 0.6667, 0.6667, 0.1227], ["N", 0.8333, 1.0, 0.1227], ["N", 0.6667, 0.1667, 0.1227], ["N", 0.8333, 0.5, 0.1227], ["N", 0.0, 0.8333, 0.1227], ["N", 1.0, 0.3333, 0.1227], ["Ga", 0.1667, 0.6667, 0.1638], ["Ga", 0.3333, 1.0, 0.1638], ["Ga", 0.1667, 0.1667, 0.1638], ["Ga", 0.3333, 0.5, 0.1638], ["Ga", 0.5, 0.8333, 0.1638], ["Ga", 0.5, 0.3333, 0.1638], ["Ga", 0.6667, 0.6667, 0.1638], ["Ga", 0.8333, 1.0, 0.1638], ["Ga", 0.6667, 0.1667, 0.1638], ["Ga", 0.8333, 0.5, 0.1638], ["Ga", 0.0, 0.8333, 0.1638], ["Ga", 1.0, 0.3333, 0.1638], ["N", 0.0, 0.5, 0.1773], ["N", 0.1667, 0.8333, 0.1773], ["N", 0.0, 0.0, 0.1773], ["N", 0.1667, 0.3333, 0.1773], ["N", 0.3333, 0.6667, 0.1773], ["N", 0.3333, 0.1667, 0.1773], ["N", 0.5, 0.5, 0.1773], ["N", 0.6667, 0.8333, 0.1773], ["N", 0.5, 0.0, 0.1773], ["N", 0.6667, 0.3333, 0.1773], ["N", 0.8333, 0.6667, 0.1773], ["N", 0.8333, 0.1667, 0.1773], ["Ga", 0.0, 0.5, 0.2184], ["Ga", 0.1667, 0.8333, 0.2184], ["Ga", 0.0, 0.0, 0.2184], ["Ga", 0.1667, 0.3333, 0.2184], ["Ga", 0.3333, 0.6667, 0.2184], ["Ga", 0.3333, 0.1667, 0.2184], ["Ga", 0.5, 0.5, 0.2184], ["Ga", 0.6667, 0.8333, 0.2184], ["Ga", 0.5, 0.0, 0.2184], ["Ga", 0.6667, 0.3333, 0.2184], ["Ga", 0.8333, 0.6667, 0.2184], ["Ga", 0.8333, 0.1667, 0.2184], ["N", 0.1667, 0.6667, 0.2319], ["N", 0.3333, 1.0, 0.2319], ["N", 0.1667, 0.1667, 0.2319], ["N", 0.3333, 0.5, 0.2319], ["N", 0.5, 0.8333, 0.2319], ["N", 0.5, 0.3333, 0.2319], ["N", 0.6667, 0.6667, 0.2319], ["N", 0.8333, 1.0, 0.2319], ["N", 0.6667, 0.1667, 0.2319], ["N", 0.8333, 0.5, 0.2319], ["N", 0.0, 0.8333, 0.2319], ["N", 1.0, 0.3333, 0.2319], ["H", 0.3333, 1.0, 0.2533], ["H", 0.1667, 0.1667, 0.2533], ["H", 0.3333, 0.5, 0.2533], ["H", 0.5, 0.8333, 0.2533], ["H", 0.6667, 0.6667, 0.2533], ["H", 0.6667, 0.1667, 0.2533], ["H", 0.8333, 0.5, 0.2533], ["H", 0.0, 0.8333, 0.2533], ["H", 1.0, 0.3333, 0.2533], ["Y", 0.4915, 0.1597, 0.9368], ["Y", 0.9575, 0.2924, 0.8296], ["O", 0.6519, 0.3092, 0.6325], ["O", 0.5605, 0.9659, 0.7285], ["Y", 0.6805, 0.5284, 0.9289], ["O", 0.181, 0.8507, 0.631], ["O", 0.0224, 0.9841, 0.7], ["O", 0.9125, 0.0553, 0.8154], ["Y", 0.1177, 0.644, 0.934], ["Y", 0.3781, 0.9133, 0.7029], ["Y", 0.6552, 0.2719, 0.8721], ["O", 0.805, 0.4034, 0.8384], ["Y", 0.1638, 0.0106, 0.6601], ["Y", 0.0919, 0.476, 0.7656], ["Y", 0.063, 0.8302, 0.7313], ["O", 0.4355, 0.4335, 0.8475], ["O", 0.6414, 0.7825, 0.7971], ["O", 0.7748, 0.8904, 0.868], ["Y", 0.8233, 0.005, 0.6502], ["O", 0.1274, 0.7756, 0.6904], ["O", 0.0936, 0.5038, 0.8503], ["O", 0.8482, 0.6546, 0.9576], ["O", 0.6812, 0.1898, 0.9113], ["O", 0.9256, 0.7728, 0.8353], ["Y", 0.7241, 0.4867, 0.7326], ["O", 0.5105, 0.3042, 0.9033], ["O", 0.1405, 0.0513, 0.8999], ["O", 0.7946, 0.0167, 0.7543], ["O", 0.3257, 0.6338, 0.6265], ["O", 0.5227, 0.9037, 0.9084], ["Zn", 0.4613, 0.8504, 0.9444], ["O", 0.2517, 0.793, 0.8364], ["Y", 0.3639, 0.013, 0.8222], ["O", 0.8511, 0.1875, 0.6279], ["O", 0.4512, 0.0726, 0.863], ["O", 0.5461, 0.5363, 0.6615], ["O", 0.5146, 0.9728, 0.6292], ["O", 0.1892, 0.3619, 0.9624], ["O", 0.0016, 0.4846, 0.9649], ["Y", 0.5212, 0.8491, 0.7689], ["O", 0.4775, 0.7477, 0.8512], ["Y", 0.0101, 0.1216, 0.7728], ["Y", 0.8201, 0.8983, 0.7189], ["Y", 0.6126, 0.6413, 0.8674], ["O", 0.2306, 0.1129, 0.8353], ["O", 0.26, 0.6125, 0.9063], ["O", 0.2869, 0.9635, 0.74], ["Y", 0.8231, 0.755, 0.7945], ["O", 0.1676, 0.3898, 0.8028], ["O", 0.5395, 0.0215, 0.9641], ["Zn", 0.1196, 0.9053, 0.9239], ["Y", 0.2907, 0.6228, 0.8235], ["O", 0.8956, 0.3255, 0.787], ["O", 0.5028, 0.3631, 0.7195], ["Y", 0.4443, 0.3195, 0.6744], ["O", 0.3613, 0.7352, 0.6816], ["O", 0.8498, 0.1541, 0.6888], ["O", 0.7116, 0.8246, 0.6799], ["Y", 0.7673, 0.6474, 0.6696], ["Y", 0.3182, 0.3037, 0.8099], ["Y", 0.7093, 0.3495, 0.7956], ["Y", 0.4091, 0.1877, 0.75], ["O", 0.0001, 0.5933, 0.7424], ["O", 0.9423, 0.1963, 0.9194], ["O", 0.8505, 0.674, 0.6301], ["O", 0.3392, 0.6824, 0.9621], ["O", 0.0776, 0.2294, 0.8603], ["Zn", 0.0067, 0.5678, 0.703], ["Y", 0.3734, 0.5306, 0.9347], ["O", 0.2285, 0.2402, 0.6764], ["O", 0.8186, 0.7031, 0.7182], ["O", 0.1248, 0.7717, 0.8964], ["O", 0.6716, 0.8319, 0.6257], ["O", 0.6594, 0.2732, 0.7503], ["O", 0.0072, 0.0141, 0.631], ["Y", 0.8485, 0.3472, 0.6552], ["O", 0.1836, 0.8448, 0.957], ["O", 0.4733, 0.2299, 0.7976], ["O", 0.3437, 0.1702, 0.6304], ["Y", 0.8538, 0.3154, 0.939], ["O", 0.9821, 0.9918, 0.961], ["Y", 0.1021, 0.3953, 0.8892], ["O", 0.0631, 0.4593, 0.6812], ["Y", 0.1233, 0.1718, 0.9375], ["O", 0.7576, 0.5597, 0.8831], ["O", 0.9531, 0.4662, 0.9065], ["O", 0.9634, 0.9019, 0.763], ["Y", 0.7625, 0.1656, 0.7329], ["O", 0.3072, 0.6685, 0.7779], ["Y", 0.0055, 0.9999, 0.8527], ["Y", 0.1794, 0.6697, 0.6522], ["O", 0.537, 0.985, 0.8021], ["O", 0.5666, 0.6248, 0.9098], ["Y", 0.3211, 0.2455, 0.8772], ["O", 0.2596, 0.351, 0.9074], ["O", 0.4018, 0.0934, 0.6797], ["O", 0.7577, 0.1397, 0.8572], ["O", 0.3179, 0.1613, 0.9595], ["Y", 0.3463, 0.8157, 0.8789], ["Y", 0.9565, 0.6163, 0.8619], ["Y", 0.6739, 0.9413, 0.8301], ["O", 0.9999, 0.5024, 0.628], ["Y", 0.0796, 0.2796, 0.6958], ["O", 0.8031, 0.4709, 0.6888], ["Y", 0.7464, 0.0343, 0.8971], ["Y", 0.5033, 0.708, 0.6556], ["O", 0.0312, 0.2913, 0.7394], ["Zn", 0.4859, 0.1152, 0.6417], ["O", 0.2373, 0.2038, 0.7686], ["O", 0.6684, 0.3308, 0.9598], ["O", 0.5219, 0.5083, 0.9618], ["O", 0.7387, 0.5433, 0.779]]}, "structure_after_r2scan": {"lattice_angstrom": [[9.567, 5.524, 0.0], [-9.567, 5.524, 0.0], [0.0, 0.0, 47.56]], "sites_fractional": [["Ga", 0.9966, 0.5029, 0.5902], ["Ga", 0.1668, 0.8401, 0.5928], ["Ga", 0.9946, 0.9981, 0.5909], ["Ga", 0.1637, 0.332, 0.5834], ["Ga", 0.3284, 0.667, 0.5895], ["Ga", 0.3314, 0.1663, 0.5912], ["Ga", 0.5026, 0.5012, 0.5841], ["Ga", 0.6651, 0.834, 0.589], ["Ga", 0.5008, 0.9937, 0.5915], ["Ga", 0.663, 0.3294, 0.5928], ["Ga", 0.8364, 0.6674, 0.5924], ["Ga", 0.8317, 0.1686, 0.5902], ["N", 0.1634, 0.6706, 0.5768], ["N", 0.3352, 0.0021, 0.5773], ["N", 0.1648, 0.1653, 0.5766], ["N", 0.3332, 0.4991, 0.576], ["N", 0.4965, 0.8284, 0.5756], ["N", 0.4987, 0.3324, 0.577], ["N", 0.6688, 0.6672, 0.5764], ["N", 0.8323, 0.0023, 0.5761], ["N", 0.6644, 0.1659, 0.5768], ["N", 0.8266, 0.4967, 0.5771], ["N", 0.9997, 0.8354, 0.577], ["N", 0.9999, 0.3365, 0.576], ["Ga", 0.1656, 0.6682, 0.536], ["Ga", 0.3335, 0.999, 0.5365], ["Ga", 0.1663, 0.1642, 0.5351], ["Ga", 0.3337, 0.5015, 0.5341], ["Ga", 0.4998, 0.8338, 0.5353], ["Ga", 0.5005, 0.3313, 0.5354], ["Ga", 0.6695, 0.6687, 0.5351], ["Ga", 0.8337, 0.0008, 0.5356], ["Ga", 0.6657, 0.1663, 0.5362], ["Ga", 0.8315, 0.4994, 0.5363], ["Ga", 0.0005, 0.8333, 0.5363], ["Ga", 0.9978, 0.3338, 0.5348], ["N", 0.0, 0.5, 0.5219], ["N", 0.1667, 0.8333, 0.5219], ["N", 0.0, 0.0, 0.5219], ["N", 0.1667, 0.3333, 0.5219], ["N", 0.3333, 0.6667, 0.5219], ["N", 0.3333, 0.1667, 0.5219], ["N", 0.5, 0.5, 0.5219], ["N", 0.6667, 0.8333, 0.5219], ["N", 0.5, 0.0, 0.5219], ["N", 0.6667, 0.3333, 0.5219], ["N", 0.8333, 0.6667, 0.5219], ["N", 0.8333, 0.1667, 0.5219], ["Ga", 0.0, 0.5, 0.4807], ["Ga", 0.1667, 0.8333, 0.4807], ["Ga", 0.0, 0.0, 0.4807], ["Ga", 0.1667, 0.3333, 0.4807], ["Ga", 0.3333, 0.6667, 0.4807], ["Ga", 0.3333, 0.1667, 0.4807], ["Ga", 0.5, 0.5, 0.4807], ["Ga", 0.6667, 0.8333, 0.4807], ["Ga", 0.5, 0.0, 0.4807], ["Ga", 0.6667, 0.3333, 0.4807], ["Ga", 0.8333, 0.6667, 0.4807], ["Ga", 0.8333, 0.1667, 0.4807], ["N", 0.1667, 0.6667, 0.4673], ["N", 0.3333, 1.0, 0.4673], ["N", 0.1667, 0.1667, 0.4673], ["N", 0.3333, 0.5, 0.4673], ["N", 0.5, 0.8333, 0.4673], ["N", 0.5, 0.3333, 0.4673], ["N", 0.6667, 0.6667, 0.4673], ["N", 0.8333, 1.0, 0.4673], ["N", 0.6667, 0.1667, 0.4673], ["N", 0.8333, 0.5, 0.4673], ["N", 0.0, 0.8333, 0.4673], ["N", 1.0, 0.3333, 0.4673], ["Ga", 0.1667, 0.6667, 0.4261], ["Ga", 0.3333, 1.0, 0.4261], ["Ga", 0.1667, 0.1667, 0.4261], ["Ga", 0.3333, 0.5, 0.4261], ["Ga", 0.5, 0.8333, 0.4261], ["Ga", 0.5, 0.3333, 0.4261], ["Ga", 0.6667, 0.6667, 0.4261], ["Ga", 0.8333, 1.0, 0.4261], ["Ga", 0.6667, 0.1667, 0.4261], ["Ga", 0.8333, 0.5, 0.4261], ["Ga", 0.0, 0.8333, 0.4261], ["Ga", 1.0, 0.3333, 0.4261], ["N", 0.0, 0.5, 0.4127], ["N", 0.1667, 0.8333, 0.4127], ["N", 0.0, 0.0, 0.4127], ["N", 0.1667, 0.3333, 0.4127], ["N", 0.3333, 0.6667, 0.4127], ["N", 0.3333, 0.1667, 0.4127], ["N", 0.5, 0.5, 0.4127], ["N", 0.6667, 0.8333, 0.4127], ["N", 0.5, 0.0, 0.4127], ["N", 0.6667, 0.3333, 0.4127], ["N", 0.8333, 0.6667, 0.4127], ["N", 0.8333, 0.1667, 0.4127], ["Ga", 0.0, 0.5, 0.3715], ["Ga", 0.1667, 0.8333, 0.3715], ["Ga", 0.0, 0.0, 0.3715], ["Ga", 0.1667, 0.3333, 0.3715], ["Ga", 0.3333, 0.6667, 0.3715], ["Ga", 0.3333, 0.1667, 0.3715], ["Ga", 0.5, 0.5, 0.3715], ["Ga", 0.6667, 0.8333, 0.3715], ["Ga", 0.5, 0.0, 0.3715], ["Ga", 0.6667, 0.3333, 0.3715], ["Ga", 0.8333, 0.6667, 0.3715], ["Ga", 0.8333, 0.1667, 0.3715], ["N", 0.1667, 0.6667, 0.358], ["N", 0.3333, 1.0, 0.358], ["N", 0.1667, 0.1667, 0.358], ["N", 0.3333, 0.5, 0.358], ["N", 0.5, 0.8333, 0.358], ["N", 0.5, 0.3333, 0.358], ["N", 0.6667, 0.6667, 0.358], ["N", 0.8333, 1.0, 0.358], ["N", 0.6667, 0.1667, 0.358], ["N", 0.8333, 0.5, 0.358], ["N", 0.0, 0.8333, 0.358], ["N", 1.0, 0.3333, 0.358], ["H", 0.3333, 1.0, 0.3366], ["H", 0.1667, 0.1667, 0.3366], ["H", 0.3333, 0.5, 0.3366], ["H", 0.5, 0.8333, 0.3366], ["H", 0.6667, 0.6667, 0.3366], ["H", 0.6667, 0.1667, 0.3366], ["H", 0.8333, 0.5, 0.3366], ["H", 0.0, 0.8333, 0.3366], ["H", 1.0, 0.3333, 0.3366], ["Ga", 0.9991, 0.4967, 0.0015], ["Ga", 0.1723, 0.8357, 0.9968], ["Ga", 0.0051, 0.9936, 0.9966], ["Ga", 0.1719, 0.3355, 0.0002], ["Ga", 0.3351, 0.6664, 0.0014], ["Ga", 0.3295, 0.1662, 0.9975], ["Ga", 0.5003, 0.4985, 0.9989], ["Ga", 0.6655, 0.8297, 0.0063], ["Ga", 0.5052, 0.005, 0.0004], ["Ga", 0.6639, 0.3373, 0.9982], ["Ga", 0.841, 0.6648, 0.9946], ["Ga", 0.8369, 0.1672, 0.0091], ["N", 0.1672, 0.6675, 0.0131], ["N", 0.3352, 0.0007, 0.0126], ["N", 0.1633, 0.1631, 0.0131], ["N", 0.3376, 0.5019, 0.0144], ["N", 0.5035, 0.8372, 0.0147], ["N", 0.4972, 0.331, 0.013], ["N", 0.6739, 0.6666, 0.0121], ["N", 0.8366, 0.9976, 0.0127], ["N", 0.6713, 0.1725, 0.0139], ["N", 0.8313, 0.4992, 0.0131], ["N", 0.003, 0.8291, 0.0117], ["N", 0.0046, 0.3326, 0.0153], ["Ga", 0.1667, 0.6682, 0.0541], ["Ga", 0.3319, 1.0, 0.0536], ["Ga", 0.1667, 0.166, 0.0537], ["Ga", 0.3343, 0.5, 0.0547], ["Ga", 0.4989, 0.8338, 0.0555], ["Ga", 0.4986, 0.3321, 0.0538], ["Ga", 0.6681, 0.6637, 0.0542], ["Ga", 0.8356, 0.9986, 0.0557], ["Ga", 0.6648, 0.1682, 0.0553], ["Ga", 0.8322, 0.5003, 0.0537], ["Ga", 0.0004, 0.8316, 0.0529], ["Ga", 0.0035, 0.336, 0.056], ["N", 0.0, 0.5, 0.0681], ["N", 0.1667, 0.8333, 0.0681], ["N", 0.0, 0.0, 0.0681], ["N", 0.1667, 0.3333, 0.0681], ["N", 0.3333, 0.6667, 0.0681], ["N", 0.3333, 0.1667, 0.0681], ["N", 0.5, 0.5, 0.0681], ["N", 0.6667, 0.8333, 0.0681], ["N", 0.5, 0.0, 0.0681], ["N", 0.6667, 0.3333, 0.0681], ["N", 0.8333, 0.6667, 0.0681], ["N", 0.8333, 0.1667, 0.0681], ["Ga", 0.0, 0.5, 0.1092], ["Ga", 0.1667, 0.8333, 0.1092], ["Ga", 0.0, 0.0, 0.1092], ["Ga", 0.1667, 0.3333, 0.1092], ["Ga", 0.3333, 0.6667, 0.1092], ["Ga", 0.3333, 0.1667, 0.1092], ["Ga", 0.5, 0.5, 0.1092], ["Ga", 0.6667, 0.8333, 0.1092], ["Ga", 0.5, 0.0, 0.1092], ["Ga", 0.6667, 0.3333, 0.1092], ["Ga", 0.8333, 0.6667, 0.1092], ["Ga", 0.8333, 0.1667, 0.1092], ["N", 0.1667, 0.6667, 0.1227], ["N", 0.3333, 1.0, 0.1227], ["N", 0.1667, 0.1667, 0.1227], ["N", 0.3333, 0.5, 0.1227], ["N", 0.5, 0.8333, 0.1227], ["N", 0.5, 0.3333, 0.1227], ["N", 0.6667, 0.6667, 0.1227], ["N", 0.8333, 1.0, 0.1227], ["N", 0.6667, 0.1667, 0.1227], ["N", 0.8333, 0.5, 0.1227], ["N", 0.0, 0.8333, 0.1227], ["N", 1.0, 0.3333, 0.1227], ["Ga", 0.1667, 0.6667, 0.1638], ["Ga", 0.3333, 1.0, 0.1638], ["Ga", 0.1667, 0.1667, 0.1638], ["Ga", 0.3333, 0.5, 0.1638], ["Ga", 0.5, 0.8333, 0.1638], ["Ga", 0.5, 0.3333, 0.1638], ["Ga", 0.6667, 0.6667, 0.1638], ["Ga", 0.8333, 1.0, 0.1638], ["Ga", 0.6667, 0.1667, 0.1638], ["Ga", 0.8333, 0.5, 0.1638], ["Ga", 0.0, 0.8333, 0.1638], ["Ga", 1.0, 0.3333, 0.1638], ["N", 0.0, 0.5, 0.1773], ["N", 0.1667, 0.8333, 0.1773], ["N", 0.0, 0.0, 0.1773], ["N", 0.1667, 0.3333, 0.1773], ["N", 0.3333, 0.6667, 0.1773], ["N", 0.3333, 0.1667, 0.1773], ["N", 0.5, 0.5, 0.1773], ["N", 0.6667, 0.8333, 0.1773], ["N", 0.5, 0.0, 0.1773], ["N", 0.6667, 0.3333, 0.1773], ["N", 0.8333, 0.6667, 0.1773], ["N", 0.8333, 0.1667, 0.1773], ["Ga", 0.0, 0.5, 0.2184], ["Ga", 0.1667, 0.8333, 0.2184], ["Ga", 0.0, 0.0, 0.2184], ["Ga", 0.1667, 0.3333, 0.2184], ["Ga", 0.3333, 0.6667, 0.2184], ["Ga", 0.3333, 0.1667, 0.2184], ["Ga", 0.5, 0.5, 0.2184], ["Ga", 0.6667, 0.8333, 0.2184], ["Ga", 0.5, 0.0, 0.2184], ["Ga", 0.6667, 0.3333, 0.2184], ["Ga", 0.8333, 0.6667, 0.2184], ["Ga", 0.8333, 0.1667, 0.2184], ["N", 0.1667, 0.6667, 0.2319], ["N", 0.3333, 1.0, 0.2319], ["N", 0.1667, 0.1667, 0.2319], ["N", 0.3333, 0.5, 0.2319], ["N", 0.5, 0.8333, 0.2319], ["N", 0.5, 0.3333, 0.2319], ["N", 0.6667, 0.6667, 0.2319], ["N", 0.8333, 1.0, 0.2319], ["N", 0.6667, 0.1667, 0.2319], ["N", 0.8333, 0.5, 0.2319], ["N", 0.0, 0.8333, 0.2319], ["N", 1.0, 0.3333, 0.2319], ["H", 0.3333, 1.0, 0.2533], ["H", 0.1667, 0.1667, 0.2533], ["H", 0.3333, 0.5, 0.2533], ["H", 0.5, 0.8333, 0.2533], ["H", 0.6667, 0.6667, 0.2533], ["H", 0.6667, 0.1667, 0.2533], ["H", 0.8333, 0.5, 0.2533], ["H", 0.0, 0.8333, 0.2533], ["H", 1.0, 0.3333, 0.2533], ["Y", 0.4661, 0.1464, 0.9335], ["Y", 0.9325, 0.3062, 0.8295], ["O", 0.6377, 0.3041, 0.6315], ["O", 0.5274, 0.9824, 0.7301], ["Y", 0.6566, 0.5251, 0.9282], ["O", 0.1712, 0.8547, 0.6313], ["O", 0.9721, 0.0227, 0.689], ["O", 0.8784, 0.0466, 0.8137], ["Y", 0.0374, 0.6251, 0.9341], ["Y", 0.3498, 0.9176, 0.7028], ["Y", 0.6613, 0.3101, 0.8737], ["O", 0.8018, 0.4208, 0.8361], ["Y", 0.1484, 0.0243, 0.6584], ["Y", 0.0693, 0.4673, 0.7644], ["Y", 0.0393, 0.8009, 0.7363], ["O", 0.4176, 0.4424, 0.8464], ["O", 0.604, 0.7809, 0.797], ["O", 0.7421, 0.8918, 0.8669], ["Y", 0.8159, 0.0072, 0.6525], ["O", 0.1017, 0.7724, 0.6928], ["O", 0.0857, 0.5243, 0.8532], ["O", 0.8521, 0.6425, 0.9564], ["O", 0.6568, 0.1873, 0.9102], ["O", 0.8963, 0.7802, 0.8333], ["Y", 0.6974, 0.4884, 0.7313], ["O", 0.5049, 0.3232, 0.9062], ["O", 0.1671, 0.0653, 0.9023], ["O", 0.7621, 0.0077, 0.7523], ["O", 0.3083, 0.6348, 0.6268], ["O", 0.4496, 0.9218, 0.908], ["Zn", 0.3922, 0.846, 0.9448], ["O", 0.2259, 0.8098, 0.8382], ["Y", 0.3474, 0.0346, 0.8236], ["O", 0.8461, 0.1868, 0.6282], ["O", 0.4542, 0.1625, 0.858], ["O", 0.5306, 0.54, 0.6582], ["O", 0.5056, 0.9733, 0.6295], ["O", 0.181, 0.351, 0.9626], ["O", 0.9822, 0.4591, 0.9645], ["Y", 0.4928, 0.8556, 0.7679], ["O", 0.445, 0.7482, 0.8527], ["Y", 0.9795, 0.1181, 0.7719], ["Y", 0.8066, 0.8982, 0.7183], ["Y", 0.5868, 0.6453, 0.8664], ["O", 0.2009, 0.1234, 0.8345], ["O", 0.2097, 0.5997, 0.9121], ["O", 0.2546, 0.968, 0.7397], ["Y", 0.7902, 0.7623, 0.7935], ["O", 0.1443, 0.4043, 0.8039], ["O", 0.5308, 0.0213, 0.9627], ["Zn", 0.1133, 0.9114, 0.927], ["Y", 0.2678, 0.6398, 0.8221], ["O", 0.8672, 0.3168, 0.7855], ["O", 0.479, 0.3702, 0.7185], ["Y", 0.4311, 0.3263, 0.673], ["O", 0.3447, 0.7451, 0.6814], ["O", 0.8158, 0.1705, 0.6878], ["O", 0.684, 0.8197, 0.6815], ["Y", 0.7501, 0.6508, 0.6679], ["Y", 0.2954, 0.3142, 0.809], ["Y", 0.6846, 0.3549, 0.7944], ["Y", 0.3811, 0.193, 0.7492], ["O", 0.969, 0.5748, 0.7427], ["O", 0.9046, 0.1693, 0.9201], ["O", 0.8433, 0.6732, 0.6298], ["O", 0.3614, 0.6868, 0.9641], ["O", 0.028, 0.2252, 0.8603], ["Zn", 0.9762, 0.5605, 0.7021], ["Y", 0.3505, 0.5271, 0.9351], ["O", 0.2172, 0.2498, 0.6752], ["O", 0.8189, 0.7103, 0.716], ["O", 0.0773, 0.7636, 0.8972], ["O", 0.6672, 0.8319, 0.6267], ["O", 0.6367, 0.2824, 0.7497], ["O", 0.9952, 0.0165, 0.6291], ["Y", 0.8292, 0.3417, 0.6553], ["O", 0.1887, 0.8316, 0.957], ["O", 0.4461, 0.2371, 0.7951], ["O", 0.3314, 0.1735, 0.6295], ["Y", 0.8176, 0.2885, 0.9408], ["O", 0.9933, 0.9735, 0.9588], ["Y", 0.0683, 0.3895, 0.8905], ["O", 0.0443, 0.4594, 0.6814], ["Y", 0.1084, 0.1692, 0.9355], ["O", 0.7345, 0.5602, 0.8808], ["O", 0.9006, 0.4407, 0.9068], ["O", 0.9391, 0.9014, 0.7609], ["Y", 0.737, 0.1691, 0.7323], ["O", 0.2766, 0.6746, 0.7761], ["Y", 0.976, 0.0102, 0.8506], ["Y", 0.16, 0.6684, 0.6529], ["O", 0.5016, 0.982, 0.8027], ["O", 0.5437, 0.6263, 0.9092], ["Y", 0.3228, 0.2549, 0.8763], ["O", 0.2333, 0.3509, 0.9056], ["O", 0.3807, 0.0973, 0.6791], ["O", 0.7249, 0.1422, 0.8562], ["O", 0.3058, 0.154, 0.9596], ["Y", 0.2856, 0.7736, 0.8813], ["Y", 0.9369, 0.6346, 0.8587], ["Y", 0.6443, 0.9445, 0.8295], ["O", 0.9868, 0.4998, 0.628], ["Y", 0.0526, 0.2695, 0.6944], ["O", 0.7753, 0.4692, 0.6877], ["Y", 0.6994, 0.027, 0.8958], ["Y", 0.4878, 0.7164, 0.6555], ["O", 0.0039, 0.2804, 0.7384], ["Zn", 0.4679, 0.111, 0.6418], ["O", 0.2093, 0.2125, 0.768], ["O", 0.6483, 0.3234, 0.9595], ["O", 0.5112, 0.5109, 0.9613], ["O", 0.7183, 0.5529, 0.7776]]}, "definitions": "The barrier for holes is the channel's valence edge less the insulator's, and that for electrons is the insulator's conduction edge less the channel's. By our own rule, the glass's valence edge passes over one filled level for every 20 anions, which in oxides usually puts it 0.2 to 0.7 eV under the highest, and with nitrogen can put it further. Its conduction edge passes over up to as many empty levels that are spread over fewer than ten atoms.", "run_times": ["r²SCAN and HSE06 on the channel's crystal (4 atoms): 11 s on 16 vCPUs (Intel Xeon).", "melt, quench and vibrations of the glass with PET-MAD, 6 runs (98 atoms): 1,544 to 2,130 s each on 4 vCPUs (AMD EPYC).", "r²SCAN relaxation of the glass in the DFT code, 6 runs (98 atoms): 142 to 667 s each on 16 vCPUs (Intel Xeon).", "levels of the glass in the DFT code, once with HSE06 and twice with dielectric-dependent PBE0, 6 runs (98 atoms): 354 to 741 s each on 16 vCPUs (Intel Xeon).", "melt and quench of the insulator on the channel with PET-MAD, 10 runs (280 atoms): 936 to 2,673 s each on 16 vCPUs (AMD EPYC, Intel Xeon).", "r²SCAN relaxation of the stack in the DFT code, 10 runs (370 atoms): 285 to 1,100 s each on 16 vCPUs (Intel Xeon)."]}